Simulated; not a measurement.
{"fragment": "Al(N(CH3)2)(CH3)2", "formula": "AlC4H12N", "face": "Al₃Ta(110)", "about": "Part of a network of reactions for the thermal atomic layer deposition of Al3Ta on itself. The slab was cut from the crystal at rev-vdW-DF2's lattice (a = 3.846, c = 8.550 Å), and is 8.1 Å thick, with its lowest 57% of atoms held and Al outermost. In rev-vdW-DF2 it had the lowest surface energy of 23 endings of 9 low-index faces that aren't polar, each in its smallest cell, at chemical potentials midway between those of the film's equilibria with its two neighbouring solids. In rev-vdW-DF2's tests of this slab with Cl, CO and an adatom, a finer k-mesh than the energies' moved an energy of adsorption by up to 0.01 eV (0.7%), a wider cell (where the site was the same) by 0.01 eV (0.6%), and more held layers by 0.04 eV (2.3%), where the percentages are of those energies' mean size.", "method": "Plane-wave PAW DFT. rev-vdW-DF2 made the structures and vibrations, from starts that learned potentials proposed, and r²SCAN+rVV10, optB88-vdW and RPBE are single points on those structures. optB88-vdW is close kin to rev-vdW-DF2, so their agreement shows little, and RPBE has no dispersion, so it binds large fragments too weakly. A star marks what is adsorbed. Each fragment is alone in its cell on a clean face, where a film that grows is crowded and rough. Energies are electronic, with no zero-point energy unless they say so. The slab is Al66Ta18, with its lowest 48 atoms held, in a cell of 1.40 nm² by 25 Å, with a dipole correction. Its k-mesh is 2×2 shifted for structures and 3×3 for energies, which are extrapolated from a Gaussian smearing of 0.2 eV. Each energy had a search for lower electronic states. rev-vdW-DF2's also tested for a magnet, and the other methods have spin only where it found one. Free molecules and solids were relaxed in rev-vdW-DF2 too, in cells and meshes of their own, and each method has one cutoff for them and the slab. Atoms count as bonded within 1.22 times the sum of their covalent radii plus 0.1 Å, and hollows of different stacking aren't told apart. Wavenumbers are with the slab held still, so by the reduced mass the stretch of a bond to one of its atoms is too low, by up to about half where that atom is much the lighter.", "search": "The learned potential PET-MAD relaxed 112 starts, which were made by docking it at random sites. It then tried 96 changes to the lowest. Another learned potential relaxed 144 more starts. DFT relaxed 3 of the proposed structures.", "known_errors": ["Against 9 binding energies of H, O and small molecules on Ru, Rh and Ir, derived from measurements, the mean absolute error was 0.33 eV (29% of the mean size) in rev-vdW-DF2, 0.49 (43%) in r²SCAN+rVV10, 0.33 (29%) in optB88-vdW and 0.29 (25%) in RPBE. In rev-vdW-DF2, all of them were too strong. RPBE's error is mostly that of NH₃ and two alkanes, which it binds too weakly or not at all. In rev-vdW-DF2, 7 differences between them of over 0.2 eV (0.61 on average) were 25% off, and 100% had the right sign. So rev-vdW-DF2 missed our pass mark (0.2 eV and 25%, with differences under 50% off and 85% right in sign). Trends between faces are barely tested. No measured case had a halogen, a precursor or a large ligand, or was on Mo or a compound.", "In all 26 whole reactions that were checked against tabulated enthalpies (of metal halides, carbonyls and RuO₄), all four methods put the way from the gaseous precursor to the film too far uphill, by a mean 1.6 to 1.9 eV a molecule (47% to 57% of the mean size). Their spread doesn't show this error, and how it's shared among the steps is unknown.", "A random 75 early fragments were searched again, about three times as hard and from another seed. In rev-vdW-DF2 that found a state over 0.1 eV lower (3% of a mean formation energy) in 6 of them, by at most 0.8 eV. The larger ones among them had had about 50 to 65 starts on PET-MAD, where later ones have 112."], "first_starts_that_became_something_else_on_PET-MAD": {"Al(N(CH3)2)(CH3)* + CH3*": 19}, "adsorption_energy_eV": {"reaction": "Al(N(CH3)2)(CH3)2(g) → Al(N(CH3)2)(CH3)2*", "rev-vdW-DF2": -1.96, "r²SCAN+rVV10": -2.19, "optB88-vdW": -1.95, "RPBE": -0.69, "range": "1.50 eV, 88% of their mean size (0.24 eV without RPBE)", "signs": "agree"}, "formation_energy_eV": {"reaction": "Al(solid) + 4 CH4(g) + NH3(g) → Al(N(CH3)2)(CH3)2* + 3.5 H2(g)", "rev-vdW-DF2": 0.88, "r²SCAN+rVV10": 1.02, "optB88-vdW": 0.66, "RPBE": 2.71, "range": "2.05 eV, 156% of their mean size (0.36 eV without RPBE)", "signs": "agree"}, "desorption": {"about": "Whole, by detailed balance with an ideal gas, assuming that every collision sticks with no barrier, on 15 sites a nm². It may react sooner. The adsorbate's atoms vibrate harmonically on a rigid slab, with imaginary modes and those under 50 cm⁻¹ raised to that, which understates the entropy of what is loosely bound.", "°C": [200, 300, 400], "rev-vdW-DF2_zero_point_change_on_adsorbing_eV": 0.05, "free_energy_of_adsorption_at_10_Pa_eV": {"rev-vdW-DF2": [-0.4, -0.08, 0.23], "r²SCAN+rVV10": [-0.63, -0.32, 0.0], "optB88-vdW": [-0.39, -0.07, 0.24]}, "log10_rate_constant_per_s": {"rev-vdW-DF2": [-0.3, 3.1, 5.5], "r²SCAN+rVV10": [-2.8, 1.1, 3.8], "optB88-vdW": [-0.2, 3.2, 5.6], "range": [2.6, 2.1, 1.8]}, "unbound_at_this_structure_or_too_weakly_bound_for_a_rate_in": ["RPBE"]}, "in_rev-vdW-DF2": {"bonded": "Al to 2 Al and 1 Ta; C to 1 Al; N to 1 Al", "bonds_to_the_slab_Å": {"Al1–Al(s)": [2.63, 2.78], "Al1–Ta(s)": [2.92], "C2–Al(s)": [2.24], "N14–Al(s)": [1.99]}, "own_bonds_Å": {"Al1–C2": 2.18, "Al1–C6": 1.98, "Al1–N14": 2.0, "C10–N14": 1.47, "N14–C15": 1.48}, "bader_charge_e": -0.79, "bader_charges_e": {"Al1": 1.7, "C2": -0.86, "C6": -0.69, "C10": 0.29, "N14": -1.5, "C15": 0.3}, "work_function_eV": {"clean": 4.01, "with_it": 3.67}, "d_band_centre_of_the_bonded_atoms_when_clean_eV": 0.47, "largest_move_of_a_slab_atom_Å": 0.15, "wavenumbers_cm-1": "67 83 92 128 145 160 172 186 208 212 264 271 279 293 307 325 394 454 487 548 609 625 649 662 895 1025 1073 1099 1135 1178 1193 1207 1382 1385 1390 1397 1403 1412 1415 1437 1439 1454 2865 2891 2902 2906 2928 2940 2965 2968 2971 2978 2990 3005", "structure_Å": "Al1 0.00 0.00 1.67; C2 1.59 -1.35 2.30; H3 1.05 -1.27 3.26; H4 2.51 -0.75 2.40; H5 1.89 -2.42 2.27; C6 0.14 1.36 3.10; H7 -0.67 2.11 3.05; H8 1.09 1.91 3.04; H9 0.10 0.90 4.11; C10 -2.64 -0.51 2.62; H11 -3.56 -1.13 2.62; H12 -2.83 0.40 2.04; H13 -2.44 -0.22 3.67; N14 -1.50 -1.26 2.07; C15 -1.29 -2.47 2.88; H16 -2.20 -3.09 2.88; H17 -1.05 -2.22 3.93; H18 -0.47 -3.08 2.47; Ta(s) -0.15 0.47 -1.21; Al(s) 1.29 -1.67 0.10; Al(s) -1.60 -1.67 0.12"}, "doubts": ["Some of these results are doubtful; see the notes after them."], "notes_on_the_results": {"doubts": ["In DFT 1 of its 3 starts didn't stay whole, and the lowest of those became Al(N(CH3)2)(CH3)* + CH3*, so this minimum may be a high and short-lived one, whose energy is no guide to how strongly the face binds it."]}, "run_times": ["a search for a fragment's poses with the learned potential PET-MAD (102 atoms): 1,008 s on 16 vCPUs (AMD EPYC).", "relaxations with a learned potential, and not DFT (102 atoms): 32 s on one shared H100.", "rev-vdW-DF2 relaxation of a slab, 4 runs (84 to 102 atoms): 35 to 134 s each on 16 vCPUs (AMD EPYC).", "rev-vdW-DF2 single point on a slab, with a search for lower electronic states, 3 runs (84 to 102 atoms): 18 to 240 s each on 16 vCPUs (AMD EPYC).", "r²SCAN+rVV10 single point on a slab, with a search for lower electronic states, 2 runs (84 to 102 atoms): 126 to 136 s each on 16 vCPUs (AMD EPYC).", "optB88-vdW single point on a slab, with a search for lower electronic states, 2 runs (84 to 102 atoms): 29 to 47 s each on 16 vCPUs (AMD EPYC).", "RPBE single point on a slab, with a search for lower electronic states, 2 runs (84 to 102 atoms): 28 to 39 s each on 16 vCPUs (AMD EPYC).", "rev-vdW-DF2 force constants of an adsorbate by finite differences in the DFT code, 3 runs (102 atoms): 697 to 1,886 s each on 16 vCPUs (AMD EPYC, Intel Xeon)."]}